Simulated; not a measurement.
{"formula": "NaLaP2O7", "space_group": "Pnma", "property": "dielectric response", "method": {"name": "r²SCAN perturbation theory, at 0 K", "program": "dft", "known_error": "In our tests against measurements, in r²SCAN, electronic permittivities of main-group and closed-shell compounds were typically 4% too high (65 crystals)."}, "notes": ["The indices and the reflectance, at normal incidence, hold well below the gap and above the vibrations, and the polarisability is by Clausius and Mossotti's relation. A single permittivity is a mean over directions, and the single index and the reflectance follow from the mean electronic permittivity. The principal indices are listed lowest first, and the birefringence is their spread.", "Tensors have x along a and y in the plane of a and b, and a Born tensor is that of the atom at its site's listed position, with a row for each direction of the field. An element's sites are numbered in the structure's order.", "The listed frequencies are harmonic, at Γ and transverse, with each degenerate set given once, and a negative one is imaginary. Stability away from Γ wasn't calculated.", "The remaining notes are on the crystal's structure and ground state.", "The gap in r²SCAN is typically 20 to 30% too narrow, by our tests."], "values": {"static_permittivity": null, "electronic_permittivity": 2.78, "ionic_permittivity": null, "refractive_index": 1.67, "principal_refractive_indices": [1.647, 1.667, 1.686], "birefringence": 0.039, "reflectance_below_the_gap": 0.062, "electronic_polarisability_Å3_per_formula_unit": 13.0, "static_permittivity_tensor": null, "electronic_permittivity_tensor": [[2.71, 0, 0], [0, 2.84, 0], [0, 0, 2.78]], "born_charges_e": [{"site": "Na", "mean": 1.14, "tensor": [[1.18, 0, 0], [0, 1.08, 0], [-0.05, 0, 1.16]]}, {"site": "La", "mean": 4.24, "tensor": [[3.97, 0, 0.25], [0, 4.51, 0], [-0.12, 0, 4.24]]}, {"site": "P1", "mean": 3.35, "tensor": [[3.26, 0, 0.54], [0, 3.71, 0], [0.21, 0, 3.07]]}, {"site": "P2", "mean": 3.65, "tensor": [[3.2, 0, -0.14], [0, 3.56, 0], [0.18, 0, 4.17]]}, {"site": "O1", "mean": -1.68, "tensor": [[-2.1, 0, -0.91], [0, -0.95, 0], [-0.92, 0, -1.99]]}, {"site": "O2", "mean": -1.91, "tensor": [[-1.08, 0, 0.22], [0, -1.19, 0], [0.39, 0, -3.45]]}, {"site": "O3", "mean": -1.61, "tensor": [[-2.07, 0, 0.04], [0, -1.67, 0], [-0.01, 0, -1.09]]}, {"site": "O4", "mean": -1.82, "tensor": [[-1.95, 0.21, -0.03], [0.37, -2.34, -0.45], [0.09, -0.47, -1.16]]}, {"site": "O5", "mean": -1.77, "tensor": [[-1.23, -0.37, -0.22], [-0.3, -2.18, -0.76], [-0.09, -0.68, -1.9]]}], "infrared_active_frequencies_cm-1": [5, 100, 104, 119, 119, 127, 129, 151, 153, 158, 174, 176, 180, 191, 191, 223, 224, 228, 242, 266, 300, 310, 317, 326, 350, 442, 461, 476, 518, 526, 532, 542, 548, 561, 607, 625, 743, 747, 938, 944, 1000, 1001, 1050, 1052, 1056, 1079, 1140, 1151, 1188, 1228], "permittivity_that_each_adds": null, "other_optical_frequencies_cm-1": [-49, -31, -24, 44, 54, 56, 71, 73, 90, 90, 91, 98, 99, 115, 124, 131, 139, 141, 143, 146, 152, 157, 163, 164, 166, 167, 172, 175, 179, 194, 209, 215, 222, 223, 229, 247, 271, 298, 309, 309, 315, 319, 327, 360, 445, 453, 453, 467, 478, 515, 516, 525, 526, 534, 547, 558, 567, 570, 581, 609, 621, 767, 771, 925, 943, 998, 998, 1056, 1064, 1064, 1071, 1072, 1076, 1082, 1086, 1132, 1142, 1153, 1202], "highest_polar_longitudinal_frequency_cm-1": 1232}, "structure": {"cell": {"a": 8.654, "b": 5.324, "c": 12.733}, "sites": [["Na", "4c", 0.1203, 0.25, 0.0792], ["La", "4c", 0.1803, 0.25, 0.764], ["P", "4c", 0.0176, 0.25, 0.3194], ["P", "4c", 0.2681, 0.25, 0.4673], ["O", "4c", 0.0866, 0.25, 0.4362], ["O", "4c", 0.2697, 0.25, 0.5856], ["O", "4c", 0.3439, 0.25, 0.1746], ["O", "8d", 0.0735, 0.0094, 0.2659], ["O", "8d", 0.1583, 0.5148, 0.9216]], "relaxed_in": "r²SCAN", "starting_structure": "a calculated one from the Materials Project"}, "ground_state": {"method": "r²SCAN", "program": "dft", "energy_above_hull_meV_per_atom": 0, "magnetic_order": "none"}, "notes_on_the_results": {"notes": ["The static permittivity is too unsure to count as a result. A vibration at Γ is imaginary, at 49i cm⁻¹, so in r²SCAN the crystal would distort, unless zero-point motion or heat holds it. The ions' response holds only at a minimum. Moving the atoms along the vibration at 49i cm⁻¹ would lower the space group to P2_1/c. As calculated, the static permittivity would be 8.38 along a, 1172 along b and 7.79 along c, with a mean of 396.", "The lowest optical vibration's kinetic energy is 60% O, 23% Na and 11% La, and the highest one's 58% O and 42% P.", "By site, the lowest vibration's kinetic energy is 44% O5, 23% Na and 11% La.", "The structure's symmetry forbids piezoelectricity."]}, "run_times": {"this_property": ["r²SCAN DFPT Γ-point phonons, permittivity and Born charges with their ground state (44 atoms, 24 k-points): 33 min on 16 vCPUs (Intel Xeon)."]}}